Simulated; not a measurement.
{"formula": "Sr2ZnP2", "space_group": "Cmc2_1", "property": "Seebeck coefficient against doping and temperature", "of": {"carriers": "holes"}, "method": {"name": "Boltzmann equation at a constant relaxation time, on HSE06's bands with spin–orbit coupling, as our own script fitted them to its levels and r²SCAN's", "program": "The DFT code and BoltzTraP2 26.3.1", "known_error": "In our only tests with gaps over 1 eV in r²SCAN, on three oxides and TiCoSb, whose gaps reach 2.2 eV, it fell short of all 14 measured coefficients, typically by a third. Our checks add no k-points between the lines that a note describes, so a value can occasionally be off by several times what they show, above all where many bands cross near an edge, as in a supercell."}, "notes": ["Each mass is that of one parabolic band with as many holes and the same conductivity or Seebeck coefficient.", "The values without an axis are for grains of all orientations side by side.", "While one sign of carrier conducts, the coefficient depends on how the relaxation time changes with energy, and not on its length. The second set of values has scattering in proportion to the density of states, which in doped crystals missed measurements by more, nearly always falling short, and sometimes had the wrong sign.", "Doping only moves the Fermi level in the static crystal's bands, which is crude at 10²¹ per cm³. Phonon drag and polarons are left out, and whether the crystal can be so doped or so heated isn't calculated.", "The remaining notes are on the crystal's structure and ground state.", "The gap in r²SCAN+rVV10 is typically 20 to 30% too narrow, by our tests."], "values": {"net_doping_per_cm3": [1e+18, 1e+19, 1e+20, 1e+21], "seebeck_coefficient_microvolt_per_K": {"300 K": [420, 230, 93, 43], "600 K": [544, 349, 183, 78], "900 K": [628, 431, 249, 108]}, "seebeck_coefficient_with_scattering_by_density_of_states_microvolt_per_K": {"300 K": [361, 172, 30, 16], "600 K": [456, 260, 88, 25], "900 K": [522, 326, 143, 38]}, "seebeck_coefficient_by_axis_microvolt_per_K": {"a": {"300 K": [414, 224, 84, 41], "600 K": [531, 336, 171, 78], "900 K": [616, 419, 238, 108]}, "b": {"300 K": [430, 241, 110, 29], "600 K": [560, 365, 194, 65], "900 K": [634, 437, 250, 98]}, "c": {"300 K": [438, 247, 107, 58], "600 K": [576, 381, 214, 91], "900 K": [662, 465, 279, 115]}}, "conductivity_over_relaxation_time_1e18_per_ohm_m_s": {"300 K": [0.058, 0.56, 4.5, 30], "600 K": [0.046, 0.45, 4.0, 29], "900 K": [0.038, 0.38, 3.6, 27]}, "conductivity_over_relaxation_time_by_axis_1e18_per_ohm_m_s": {"a": {"300 K": [0.12, 1.2, 8.5, 49], "600 K": [0.089, 0.87, 7.4, 47], "900 K": [0.069, 0.69, 6.3, 45]}, "b": {"300 K": [0.031, 0.3, 2.7, 19], "600 K": [0.028, 0.27, 2.6, 18], "900 K": [0.024, 0.24, 2.3, 17]}, "c": {"300 K": [0.022, 0.22, 2.1, 23], "600 K": [0.021, 0.21, 2.1, 22], "900 K": [0.021, 0.21, 2.1, 20]}}, "undoped_seebeck_coefficient_microvolt_per_K": {"900 K": -254}, "undoped_seebeck_coefficient_with_scattering_by_density_of_states_microvolt_per_K": {"900 K": -362}, "undoped_seebeck_coefficient_by_axis_microvolt_per_K": {"a": {"900 K": -321}, "b": {"900 K": 391}, "c": {"900 K": -401}}, "undoped_conductivity_over_relaxation_time_1e18_per_ohm_m_s": {"900 K": 0.00042}, "undoped_conductivity_over_relaxation_time_by_axis_1e18_per_ohm_m_s": {"a": {"900 K": 0.00083}, "b": {"900 K": 0.00015}, "c": {"900 K": 0.00028}}, "undoped_carriers_of_each_sign_per_cm3": {"900 K": 4100000000000000.0}, "fermi_level_below_the_valence_band_top_eV": {"300 K": [-0.06, 0.0, 0.11, 0.32], "600 K": [-0.19, -0.07, 0.08, 0.31], "900 K": [-0.35, -0.17, 0.02, 0.29]}, "conductivity_mass_in_electron_masses": {"300 K": [0.49, 0.5, 0.63, 0.93], "600 K": [0.61, 0.62, 0.7, 0.97], "900 K": [0.74, 0.74, 0.79, 1.0]}, "seebeck_mass_in_electron_masses": {"300 K": [0.57, 0.58, 0.71, 1.4], "600 K": [0.74, 0.75, 0.89, 1.4], "900 K": [0.95, 0.96, 1.0, 1.3]}, "highest_power_factor_over_relaxation_time_1e10_W_per_m_K2_s": {"300 K": 6.1, "600 K": 19, "900 K": 33}, "doping_at_that_power_factor_per_cm3": {"300 K": 6e+20, "600 K": 6e+20, "900 K": 6e+20}, "seebeck_coefficient_at_that_power_factor_microvolt_per_K": {"300 K": 57, "600 K": 102, "900 K": 134}, "with_a_coefficient_of_at_least_100_microvolt_per_K": {"highest_power_factor_over_relaxation_time_1e10_W_per_m_K2_s": {"300 K": 3.7}, "doping_at_that_power_factor_per_cm3": {"300 K": 8e+19}, "seebeck_coefficient_at_that_power_factor_microvolt_per_K": {"300 K": 101}}, "gap_of_these_bands_eV": 1.54}, "structure": {"cell": {"a": 4.197, "b": 16.093, "c": 7.395}, "sites": [["Sr", "4a", 0, 0.0348, 0], ["Sr", "4a", 0, 0.2064, 0.3281], ["Zn", "4a", 0, 0.4054, 0.1412], ["P", "4a", 0, 0.165, 0.7215], ["P", "4a", 0, 0.4385, 0.7982]], "relaxed_in": "r²SCAN+rVV10", "starting_structure": "a calculated one from the Alexandria database"}, "ground_state": {"method": "r²SCAN+rVV10", "program": "dft", "energy_above_hull_meV_per_atom": 0, "magnetic_order": "none"}, "notes_on_the_results": {"notes": ["The bands are r²SCAN's, corrected by a fit to HSE06's own levels at 42 k-points. Near the edges the fit misses a point that is left out of it by about 3 meV, on average.", "The bands have a gap of 1.54 eV, against a gap of 1.17 eV in r²SCAN with spin–orbit coupling.", "Within 0.3 eV of their top, the valence bands have maxima at Γ (one valley), at Γ (one valley, 0.15 eV lower) and at Γ (one valley, 0.27 eV lower).", "The sums count the calculated bands' states within 1.2 eV of the band edges, with BoltzTraP2's limit on the Fermi function's argument (fd._FD_XMAX) set to 60. For the second set, our script finds the mean squared velocity at each energy in bins of 0.005 meV, on up to eight randomly shifted k-meshes.", "BoltzTraP2 interpolated the bands from 338 k-points that symmetry leaves distinct, and misses further points near the edges by about 1 meV. The crystal's lattice planes lie up to 8.0 Å apart, so each k-point near a band edge was put on a line of 16 across the zone, at right angles to those planes. As a check, the sums were repeated with lines of half as many, and with a Fourier series that is smoother from one line to the next, each time with other random shifts. That changes the given tables of Seebeck coefficients and conductivities by 1% or less, with a coefficient's size taken as at least 86 μV/K and at most 500.", "The undoped values hang on the gap, and the coefficient above all on the assumption that electrons and holes have the same relaxation time. At 900 K they hold only for a perfect crystal, since a real one's defects can outnumber so few carriers. At 300 and 600 K so few carriers cross the gap that they aren't given.", "The highest power factor is sought among the dopings of 10¹⁷ to 10²¹ per cm³ that give the coefficient the carriers' own sign, and leave the Fermi level within 0.5 eV of the gap. At 300 K its coefficient is under 100 μV/K in size, so the carriers' own conduction of heat would leave a poor thermoelectric."]}, "run_times": {"this_property": ["r²SCAN single point, 2 runs (10 atoms): 15 s (160 k-points) and 18 s (48 k-points) on 4 vCPUs (AMD EPYC).", "r²SCAN single point with band energies, 2 runs (10 atoms, 48 k-points): 11 s (bands at 8 k-points) and 24 s (bands at 66 k-points) on 4 vCPUs (AMD EPYC).", "r²SCAN+SOC single point with band energies, 5 runs (10 atoms, 48 k-points): from 16 s (bands at 12 k-points) to 45 s (bands at 84 k-points) on 16 vCPUs, summing to 2.4 min.", "Gaussian-process model of a hybrid's correction to the bands, 3 runs: 2 s each on 4 vCPUs (AMD EPYC), summing to 6 s.", "HSE06+SOC single point with band energies, 2 runs (10 atoms, 36 k-points, light settings): 2.0 min (bands at 12 k-points) and 3.4 min (bands at 18 k-points) on 16 vCPUs (Intel Xeon).", "r²SCAN+SOC single point with band energies, 2 runs (10 atoms, 48 k-points): 2.9 min (bands at 89 k-points) and 4.7 min (bands at 90 k-points) on 16 vCPUs (Intel Xeon).", "BoltzTraP2, band interpolation and Boltzmann transport, 3 runs (10 atoms, 18 bands): from 45 s (244 irreducible k-points) to 51 s (338 irreducible k-points) on 4 vCPUs (Intel Xeon), summing to 2.4 min.", "BoltzTraP2, band interpolation and search for valleys (10 atoms, 18 bands, 165 irreducible k-points): 6 s on 4 vCPUs (Intel Xeon).", "Together these used 4.3 vCPU-hours."]}}